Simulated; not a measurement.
{"formula": "V2CoRh", "space_group": "P4/mmm", "property": "magnetic ground state among collinear orders", "method": {"name": "r²SCAN", "program": "dft", "known_error": "On metals of V to Ni other than oxides and halides in our tests, it told rightly whether a magnet has a net moment or is an antiferromagnet in 82 of 96, made strong magnets' net moments 14% too large on average, and gave moments to 13 of 22 that have no magnetic order. Its competing phases and elements may have used any of our builds. Put on one zero, their energies agreed within 0.13 meV per atom in nine of ten, but about one magnetic run in fifty ended in another state."}, "notes": ["The moments are spins alone, and a site's is that within a sphere whose radius is about 0.4 of its atom's shortest bond.", "r²SCAN puts the magnetic metals Cr, Fe and Co too low in energy beside many of their compounds, so one that has been made can seem unstable, most of all where that element is among its competing phases.", "Plain r²SCAN's moments in the antiferromagnetic metals that we tested were about right where the measured ones are large, but 1 to 2 μB too high where those are about 2 μB or less. Plain r²SCAN also gives moments, small or large, to many metals that have no magnetic order."], "caution": "Some of these results are doubtful; see the notes after them.", "structure": {"cell": {"a": 3.774, "c": 3.535}, "sites": [["V", "2e", 0, 0.5, 0.5], ["Co", "1a", 0, 0, 0], ["Rh", "1c", 0.5, 0.5, 0]], "relaxed_in": "r²SCAN", "starting_structure": "a calculated one from the Alexandria database"}, "values": {"magnetic_order": "antiferromagnetic", "kind_of_order_is_decided_in_this_method": true, "net_moment_μB_per_formula_unit": 0.0, "site_moments_μB": {"Co": [1.18, -1.18], "Rh": [0.11, -0.11]}, "list_of_orders": [{"order": "the ground state's order (spins opposed in all of the Co–Co pairs at 3.57 Å and none at 3.73 Å)", "energy_meV_per_magnetic_atom": -71}, {"order": "spins opposed in all of the Co–Co pairs at 3.57 Å and all at 3.73 Å", "energy_meV_per_magnetic_atom": -46}, {"order": "spins opposed in none of the Co–Co pairs at 3.57 Å, half of the V–V pairs at 3.73 Å and half of the Co–Co pairs at 3.73 Å (0.6 μB on only half of the V and 0.8 μB on Co)", "energy_meV_per_magnetic_atom": -14.7}, {"order": "no moments", "energy_meV_per_magnetic_atom": 0}]}, "ground_state": {"method": "r²SCAN", "program": "dft", "energy_above_hull_meV_per_atom": 87}, "notes_on_the_results": {"notes": ["By their coarse meshes of k-points, the list's energies can be several meV off.", "Spins are opposed in all of the Co–Co pairs at 3.53 Å and in none at 3.77 Å. The spins form alternating (001) layers, 3.5 Å apart.", "This is the lowest state found from ten collinear starts. The list's distances and energies, per Co, are from rougher runs with fewer k-points, on the structure to which parallel spins first relaxed. With the two compared states relaxed and with the full k-points, this state lies 62 meV per Co below parallel spins. The list leaves out further states, from +7.6 up.", "Parallel spins gain 19.7 meV per Co over the state without moments, to which they first led, when they are relaxed from the opposed order's symmetrised structure and larger moments. The comparison of the orders is with that state."]}}